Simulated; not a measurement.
{"formula": "Ba2Ca(BO3)2", "space_group": "C2/m", "property": "point defect", "of": {"defect": "La on Ca's site"}, "method": {"name": "HSE06 supercell at one k-point, with the atoms held where r²SCAN left them after a search in PBEsol, and corrected for its size", "program": "VASP 6.6.1, with our DFT code for the band gap and the permittivities, and pydefect 0.10.1 for the correction", "known_error": "Twenty donors' levels were 0.13 eV from measured ones on average, but the eight deeper than 0.1 eV were 0.3 off and the worst 1.2."}, "notes": ["Charges from +1 to −1 were calculated, in a supercell of 66 atoms whose images lie 9.7 Å apart. There, at one mean-value k-point, away from Γ, VASP relaxed eleven defect structures with PBEsol, and then, with r²SCAN, the best at each charge that the defect held. A relaxation stops, often at its first step in the second functional, once it is predicted to gain under 4 meV more in the first or 8 meV in the second, and that gain is counted. One that runs out of steps may have up to 50 meV left. The size correction (after Kumagai and Oba) uses a static permittivity of 10.9 to 13.0 by axis.", "Where La has a partly filled d or f shell, its levels are less sure, since its structures and spins come from semilocal functionals, and a hybrid too can misplace such a shell.", "Only the nearest neighbours are listed, so longer bonds may be left out.", "The remaining notes are on the crystal's structure and ground state.", "The gap in r²SCAN is typically 20 to 30% too narrow, by our tests."], "caution": "Some of these results are doubtful; see the notes after them.", "structure": {"cell": {"a": 9.674, "b": 5.446, "c": 6.64, "beta": 119.52}, "sites": [["Ba", "4i", 0.2115, 0, 0.6843], ["Ca", "2a", 0, 0, 0], ["B", "4i", 0.4371, 0, 0.2449], ["O", "4i", 0.2771, 0, 0.1763], ["O", "8j", 0.0176, 0.2805, 0.2733]], "relaxed_in": "r²SCAN", "starting_structure": "a measured one from the Crystallography Open Database"}, "values": {"host_band_gap_eV": 5.9, "stable_charges": null, "transition_levels": [{"charges": "+1/0", "above_valence_band_eV": null, "below_conduction_band_eV": null}, {"charges": "0/-1", "above_valence_band_eV": null, "below_conduction_band_eV": null}]}, "ground_state": {"method": "r²SCAN", "program": "our DFT code", "energy_above_hull_meV_per_atom": 0, "magnetic_order": "none"}, "notes_on_the_results": {"notes": ["VASP then ran HSE06 on three of the defect's structures and on the perfect cell, with the atoms held. Those are the states that were stable in r²SCAN or might become so, with any other spin that lay lowest in PBEsol but that neither of the two could hold, and the hybrid hasn't tested any other charge. The valence-band top is the perfect cell's highest level, moved by r²SCAN's step from its k-point to the true top, and the gap of 5.9 eV is HSE06's by our DFT code.", "The study in r²SCAN has these doubts. At a charge of 0 the electron settles on La, whose empty 4f levels r²SCAN puts too low, so that charge's energy and levels aren't settled. Whether a charge more negative than 0 is stable isn't known, since that turns on an energy that this method can't give. The hybrid ran only on its structures, so a level beside a charge of 0 isn't settled here either.", "As the Fermi level rises through the gap, the defect's charge seems to go from +1 to 0, then −1. (+1/0) isn't settled, and came out 5.12 eV above the valence-band top and 0.78 eV below the conduction-band bottom. (0/−1) isn't settled, and came out 5.50 eV above the valence-band top and 0.39 eV below the conduction-band bottom.", "Counting from the valence-band top, the study from r²SCAN's energies, in the same gap, has (+1/0) at 5.06 eV; (0/−1) at 5.45 eV. Not all of that study's levels are settled.", "At a charge of +1, it has 6 O at 2.37 Å, where Ca had 6 O at 2.32 Å. At a charge of 0, with one unpaired electron and 37% of the atoms' spin on one La, it has 6 O at 2.37 to 2.46 Å, where Ca had 6 O at 2.32 Å. At a charge of −1, it has 6 O at 2.40 to 2.53 Å, where Ca had 6 O at 2.32 Å, and lies 0.3 Å off the site.", "HSE06 often makes so wide a gap too narrow, by a few tenths of an eV or, in the widest, by over 2 eV, so levels may lie further from one edge or both than is given, and one just inside the true gap may be missed."]}, "run_times": {"this_property": ["Our DFT code, r²SCAN single point (11 atoms, 60 k-points): 13 s on 4 vCPUs (AMD EPYC).", "Our DFT code, HSE06 single point (11 atoms, 36 k-points): 19 s on 16 vCPUs (AMD EPYC).", "Our DFT code, r²SCAN single point with band energies (11 atoms, 135 k-points, bands at 4 k-points): 17 s on 4 vCPUs (AMD EPYC).", "Our DFT code, r²SCAN DFPT Γ-point phonons, permittivity and Born charges with their ground state (11 atoms, 60 k-points, further k-points of its own for the field's response): 18 s on 16 vCPUs (AMD EPYC).", "pydefect, finite-size charge corrections, 12 runs: 2 to 4 s each on 4 vCPUs (AMD EPYC), summing to 30 s.", "Its runs, timed or not, include those on the perfect crystal, and the semilocal search for the defect's structures."]}}